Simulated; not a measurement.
{"formula": "In7AlP8", "space_group": "F-43m", "property": "lattice thermal conductivity", "of": {"temperature_K": 300}, "method": {"name": "the phonons' Boltzmann equation with three-phonon, four-phonon and isotope scattering, and wave-like tunnelling between branches, on forces from r²SCAN+rVV10", "program": "The DFT code, phono3py 4.13 and FourPhonon 1.3, with our own scripts for the force constants", "known_error": "In our test of r²SCAN near 300 K on 44 crystals that are bonded in three dimensions, it lay typically 13% above single crystals' measured values and 50% above polycrystals', and one in ten was off by a factor of 2."}, "notes": ["The conductivity is the ordered model's. Scattering by disorder is left out, so the disordered alloy's may be several times lower, above all where it mixes unlike masses.", "The conductivity is a mean over directions, for the perfect lattice as it is at 0 K, whether or not that survives to this temperature.", "The force constants were fitted to the forces in 54 randomly displaced supercells, with Born charges found by perturbation theory with r²SCAN.", "The strongest bonds set the cubic forces' share, which says little of a loosely held atom.", "The carriers' medians are weighted by the heat that each mode carries, and that of the free path needn't be the product of the other two. These medians follow whichever modes still carry the heat, so more scattering can raise them.", "Branches are counted from the lowest at each wavevector.", "The phonons' mesh has 343 wavevectors, and a listed mode's share of the heat is that of all its equivalent wavevectors together. The modes nearest Γ also stand for the longer waves that the mesh misses, so their shares, and those of the lowest frequencies, depend on the mesh. The four-phonon rates are sampled at random, so the lifetime and share of a mode that is scattered mostly that way can be far off.", "Tunnelling between branches is in the conductivity, and is left out of the shares of the heat and of the medians. Tunnelling isn't calculated again for any figure in grains, with one isotope or without four-phonon scattering.", "The grains' walls are taken to scatter every phonon.", "This cell is nearly made up of copies of a smaller one, whose branches it folds together, so tunnelling's share isn't settled. In our test, on structures that a learned potential relaxed and with its forces, practically pure MgO, Si and AlN in cells of 16 to 64 atoms got 11 to 25% less conductivity than in their own cells, and up to 22% of it counted as tunnelling, against under 1%.", "Wavevectors q are in the reciprocal axes of the conventional cell.", "The remaining notes are on the crystal's structure and ground state.", "The gap in r²SCAN+rVV10 is typically 20 to 30% too narrow, by our tests."], "structure": {"cell": {"a": 11.663}, "sites": [["In", "4a", 0, 0, 0], ["In", "24g", 0.0006, 0.25, 0.25], ["Al", "4b", 0.5, 0.5, 0.5], ["P", "16e", 0.3806, 0.3806, 0.3806], ["P", "16e", 0.875, 0.875, 0.875]], "relaxed_in": "r²SCAN+rVV10", "starting_structure": "an ordered model of a disordered alloy, made by putting other elements into a structure from the Materials Project or the Crystallography Open Database and relaxing it with the learned potential PET-OMat"}, "values": {"conductivity_W_per_m_K": 35, "isotopically_pure_conductivity_W_per_m_K": 35, "conductivity_in_100_nm_grains_W_per_m_K": 8.7, "lattice_thermal_diffusivity_mm2_per_s": 24, "isochoric_heat_capacity_MJ_per_m3_K": 1.49, "heat_carriers": {"median_free_path_nm": 470, "median_speed_km_per_s": 2.3, "median_lifetime_ps": 170, "percent_of_heat_capacity_that_carries_half_the_heat": 0.99}, "frequency_below_which_heat_is_carried_cm-1": {"50%": 46, "90%": 78}, "percent_of_heat_by_frequency_cm-1": {"0 to 20": 11, "20 to 30": 7, "30 to 40": 26, "40 to 50": 11, "50 to 60": 15, "60 to 70": 13, "70 to 80": 7, "80 to 90": 4, "over 90": 5}, "percent_of_heat_by_branch": {"1": 23, "2": 25, "3": 19, "4": 3, "5": 4, "6": 2, "7 to 48": 23}, "modes_that_carry_the_most_heat": [{"branch": 3, "at": "q = (1/7, 1/7, 1/7)", "equivalent_wavevectors": 8, "frequency_cm-1": 39, "speed_km_per_s": 5.3, "lifetime_ps": 280, "percent_of_heat": 10.1}, {"branch": 8, "at": "q = (3/7, 1/7, 1/7)", "equivalent_wavevectors": 24, "frequency_cm-1": 67, "speed_km_per_s": 4.3, "lifetime_ps": 120, "percent_of_heat": 5.9}, {"branch": 1, "at": "q = (1/7, 1/7, 1/7)", "equivalent_wavevectors": 8, "frequency_cm-1": 18, "speed_km_per_s": 2.3, "lifetime_ps": 820, "percent_of_heat": 5.6}, {"branch": 2, "at": "q = (1/7, 1/7, 1/7)", "equivalent_wavevectors": 8, "frequency_cm-1": 18, "speed_km_per_s": 2.3, "lifetime_ps": 820, "percent_of_heat": 5.6}, {"branch": 3, "at": "q = (2/7, 0, 0)", "equivalent_wavevectors": 6, "frequency_cm-1": 39, "speed_km_per_s": 4.7, "lifetime_ps": 270, "percent_of_heat": 5.2}, {"branch": 2, "at": "q = (3/7, 3/7, 1/7)", "equivalent_wavevectors": 24, "frequency_cm-1": 48, "speed_km_per_s": 2.7, "lifetime_ps": 190, "percent_of_heat": 3.4}, {"branch": 1, "at": "q = (3/7, 1/7, 1/7)", "equivalent_wavevectors": 24, "frequency_cm-1": 36, "speed_km_per_s": 2.6, "lifetime_ps": 170, "percent_of_heat": 3.2}, {"branch": 2, "at": "q = (3/7, 1/7, 1/7)", "equivalent_wavevectors": 24, "frequency_cm-1": 36, "speed_km_per_s": 2.3, "lifetime_ps": 220, "percent_of_heat": 3.1}], "heat_capacity_weighted_anharmonic_linewidth_percent_of_frequency": 0.39, "cubic_forces_at_classical_thermal_displacements_percent_of_harmonic": 17, "four_phonon_percent_of_heat_carrying_phonons_scattering": 19, "tunnelling_percent_of_conductivity": null}, "ground_state": {"method": "r²SCAN+rVV10", "program": "dft", "energy_above_hull_meV_per_atom": 9, "magnetic_order": "none"}, "notes_on_the_results": {"notes": ["The conductivity would be 27% higher without four-phonon scattering, and unchanged in the relaxation-time approximation.", "Our own correction for the longest sound waves, which phono3py's mesh samples poorly, gives 16% of the conductivity.", "A separate calculation of its harmonic spectrum, by frozen waves, found no imaginary mode at its own wavevectors."]}, "run_times": {"this_property": ["Drawing of randomly displaced supercells: 1 s on 4 vCPUs (Intel Xeon).", "r²SCAN+rVV10 single point, 58 runs: from 6 s (48 atoms, 4 k-points) to 64 s (64 atoms, 2×2×2 k-mesh) on 16 vCPUs, summing to 14 min.", "r²SCAN DFPT permittivity and Born charges with their ground state (16 atoms, 4×4×4 k-mesh, 4×4×4 k-mesh for the density and further k-points of its own for the field's response): 43 s on 16 vCPUs (AMD EPYC).", "phono3py and FourPhonon, phonon Boltzmann transport with three-phonon scattering and randomly sampled four-phonon processes, after a fit of force constants to given forces (16 atoms, 343 three-phonon q-points): 56 s on 16 vCPUs (AMD EPYC).", "Together these used 4.2 vCPU-hours."]}}